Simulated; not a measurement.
{"formula": "Zr3Co2PtAl3", "space_group": "P-62m", "property": "orbital make-up of the electronic states", "method": {"name": "r²SCAN, with Löwdin's projections of the states", "program": "our DFT code", "known_error": "In our tests on 61 crystals, our DFT code and VASP agreed within 0.05 eV on a centre and 1 point on a share nine times in ten, but another choice of orbitals often changes a share by 10 to 60% of itself, and typically moves a centre by 0.1 eV, or by 0.3 for an early metal's d and 0.7 for a metal's p."}, "notes": ["Our DFT code projects the states on free atoms' orbitals, made orthogonal by Löwdin's method, and our own script averages over energy, so counts and shares are approximate.", "A shell's centre is the mean energy of the middle 80% of its filled states, over all its element's atoms, and its marks are the means around their 10% and 90% points. Its count includes its share of the bonds, so a formally empty shell has one too.", "Energies are from the Fermi level, and states are counted down to −12 eV, or −17 for Zr 4d and Al 3p. A shell may have gaps between its marks, so its centre is a mean and needn't be a level. Weight in a distant band can pull a mark far out, and the centre too.", "Densities of states are of both spins, and are converged to about 5%, except beside narrow peaks and in dips. Those at the Fermi level are averaged over about 0.1 eV, so beside a steep edge they take in its tail.", "The rest of the states lies in shells that aren't named, such as most elements' outer s, or in no orbital, as between the atoms. Most metals' empty p shells aren't projected on, so their neighbours' counts and shares take in part of that weight.", "These states are calculated without spin–orbit coupling, which would split Pt 5d.", "The remaining notes are on the crystal's structure and ground state.", "r²SCAN puts the magnetic metals Cr, Fe and Co too low in energy beside many of their compounds, so one that has been made can seem unstable, most of all where that element is among its competing phases.", "r²SCAN can give a metal moments that are too large, or that the real one lacks, and can choose the wrong order."], "values": {"filled_shells": {"Zr 4d": {"electrons_per_atom": 3.1, "centre_eV": -2.18, "lower_mark_eV": -5.0, "upper_mark_eV": -0.5}, "Co 3d": {"electrons_per_atom": 7.8, "centre_eV": -2.02, "lower_mark_eV": -3.2, "upper_mark_eV": -0.8}, "Pt 5d": {"electrons_per_atom": 9.0, "centre_eV": -4.44, "lower_mark_eV": -6.1, "upper_mark_eV": -2.4}, "Al 3p": {"electrons_per_atom": 2.4, "centre_eV": -2.94, "lower_mark_eV": -6.3, "upper_mark_eV": -0.5}}, "states_at_the_fermi_level_per_eV_per_atom": 0.5, "mean_states_per_eV_per_atom_in_ranges_from_the_fermi_level": {"−1.5 to 0 eV": 0.84, "−0.3 to 0 eV": 0.58, "0 to 0.3 eV": 0.41, "0 to 1.5 eV": 0.62}, "shares_at_the_fermi_level_percent": {"Zr 4d": 40, "Al 3p": 23, "Co 3d": 22, "Pt 5d": 4, "the rest": 11}, "states_at_the_fermi_level_per_eV_per_atom_of_its_element": {"Zr 4d": 0.6, "Co 3d": 0.5, "Pt 5d": 0.17, "Al 3p": 0.35}}, "structure": {"cell": {"a": 7.068, "c": 3.441}, "sites": [["Zr", "3f", 0.4091, 0, 0], ["Co", "2d", "1/3", "2/3", 0.5], ["Pt", "1a", 0, 0, 0], ["Al", "3g", 0.7352, 0, 0.5]], "relaxed_in": "r²SCAN", "starting_structure": "a calculated one from the Open Quantum Materials Database"}, "ground_state": {"method": "r²SCAN", "program": "our DFT code", "energy_above_hull_meV_per_atom": 19, "magnetic_order": "antiferromagnetic"}, "notes_on_the_results": {"notes": ["Within 1.5 eV of the Fermi level the density of states, per eV and atom and averaged over about 0.1 eV, is highest (1.67) at the lower end of that range. Within 1.5 eV of the Fermi level it is lowest (0.21) at +0.35 eV."]}, "run_times": {"this_property": ["Our DFT code, r²SCAN single point with density of states (9 atoms, 360 k-points, 2,299-point k-mesh for the density of states, spin-polarised): 67 s on 16 vCPUs (AMD EPYC)."]}}